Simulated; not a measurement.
{"formula": "CsNbBr6", "space_group": "C2/c", "property": "orbital make-up of the electronic states", "method": {"name": "r²SCAN+rVV10, with Löwdin's projections of the states", "program": "our DFT code", "known_error": "In our tests on 61 crystals, our DFT code and VASP agreed within 0.05 eV on a centre and 1 point on a share nine times in ten, but another choice of orbitals often changes a share by 10 to 60% of itself, and typically moves a centre by 0.1 eV, or by 0.3 for an early metal's d and 0.7 for a metal's p."}, "notes": ["Our DFT code projects the states on free atoms' orbitals, made orthogonal by Löwdin's method, and our own script averages over energy, so counts and shares are approximate.", "A shell's centre is the mean energy of the middle 80% of its filled states, over all its element's atoms, and its marks are the means around their 10% and 90% points. Its count includes its share of the bonds, so a formally empty shell has one too.", "Energies are from the valence-band top, and states are counted down to −17 eV. A shell may have gaps between its marks, so its centre is a mean and needn't be a level. Weight in a distant band can pull a mark far out, and the centre too.", "The shares of the highest filled and the lowest empty state are means over any states that are degenerate with them. Those within 0.3 eV can differ, since a flatter band nearby can outweigh that state.", "The rest of the states lies in shells that aren't named, such as most elements' outer s, or in no orbital, as between the atoms. Most metals' empty p shells aren't projected on, so their neighbours' counts and shares take in part of that weight.", "The empty d shell of Cs isn't projected on, so the other atoms' shares take in part of that weight.", "These states are calculated without spin–orbit coupling, which would split Br 4p and Cs 5p.", "The remaining notes are on the crystal's structure and ground state.", "The gap of a halide in r²SCAN+rVV10 is typically 25 to 35% too narrow, by our tests."], "structure": {"cell": {"a": 12.639, "b": 6.553, "c": 12.782, "beta": 101.41}, "sites": [["Cs", "4e", 0, 0.0955, 0.25], ["Nb", "4c", 0.25, 0.25, 0], ["Br", "8f", 0.0762, 0.4002, 0.8956], ["Br", "8f", 0.1486, 0.0655, 0.5365], ["Br", "8f", 0.2136, 0.4148, 0.1684]], "relaxed_in": "r²SCAN+rVV10", "starting_structure": "a calculated one from the Alexandria database"}, "values": {"filled_shells": {"Cs 5p": {"electrons_per_atom": 6.0, "centre_eV": -6.6, "lower_mark_eV": -6.7, "upper_mark_eV": -6.4}, "Nb 4d": {"electrons_per_atom": 3.6, "centre_eV": null, "lower_mark_eV": null, "upper_mark_eV": -1.9}, "Br 4p": {"electrons_per_atom": 5.3, "centre_eV": -1.55, "lower_mark_eV": -3.3, "upper_mark_eV": -0.3}}, "shares_within_0.3_eV_of_the_valence_band_top_percent": {"Br 4p": 99, "Nb 4d": 1, "the rest": 1}, "shares_within_0.3_eV_of_the_conduction_band_bottom_percent": {"Nb 4d": 68, "Br 4p": 28, "the rest": 4}, "shares_of_the_highest_filled_state_percent": {"Br 4p": 99, "the rest": 1}, "shares_of_the_lowest_empty_state_percent": {"Nb 4d": 71, "Br 4p": 21, "the rest": 8}}, "ground_state": {"method": "r²SCAN+rVV10", "program": "our DFT code", "energy_above_hull_meV_per_atom": 0, "magnetic_order": "none"}, "notes_on_the_results": {"notes": ["Part of Nb 4d lies far down, among the s bands, which pull its lower mark down to −8.9 eV, and can pull its centre too, which comes out at −2.98 eV, so neither is given as a value.", "The highest energy at which Cs 5p holds most of the states is −6.49 eV, and the next band begins 2.75 eV above that."]}, "run_times": {"this_property": ["Our DFT code, r²SCAN+rVV10 single point with density of states (16 atoms, 75 k-points, 500-point k-mesh for the density of states): 62 s on 16 vCPUs (Intel Xeon)."]}}